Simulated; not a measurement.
{"formula": "Rh9Ir2Pt", "space_group": "P4/mmm", "property": "optical response and colour of a metal", "method": {"name": "r²SCAN", "program": "dft", "known_error": "In our tests on 21 metals, its reflectance near 633 nm missed the measured one by 4 percentage points in the median, but by 19 to 28 in copper, TiN and AuAl₂, and in an earlier test by 38 in VN."}, "notes": ["The spectrum is that of independent particles, without local fields or spin–orbit coupling. The free electrons' damping isn't calculated, but taken as 0.1 eV. The transitions between bands are smeared by 0.1 eV, and their lifetimes, which would smooth peaks and dips, are left out.", "A reflectance is a flat surface's at normal incidence, and the colour is that of its mirror reflection in daylight. They and ε are means over polarisations. The film is free-standing and has that mean ε, and the sunlight is AM1.5G. The sphere is far smaller than the wavelength, and a value for a range is a mean over photon energy.", "The lowest plasmon is taken as the first energy at which ε₁ rises through zero with an ε₂ under 2, or under 5 if that zero is sharp. The strongest peak of energy loss can lie far higher. Over 8 eV ε₁ often grazes zero, so the plasmon can be many eV wide, and another zero could have counted. Its energy hasn't been tested against measurement."], "structure": {"cell": {"a": 3.817, "c": 11.463}, "sites": [["Rh", "1a", 0, 0, 0], ["Rh", "2e", 0, 0.5, 0.5], ["Rh", "2g", 0, 0, 0.3352], ["Rh", "4i", 0, 0.5, 0.1701], ["Ir", "2h", 0.5, 0.5, 0.3318], ["Pt", "1c", 0.5, 0.5, 0]], "relaxed_in": "r²SCAN", "starting_structure": "a calculated one from the Alexandria database"}, "values": {"unscreened_plasma_energy_of_free_electrons_eV": 7.89, "least_unscreened_plasma_energy_over_polarisations_eV": 7.14, "polarisation_of_plasmon_and_onset": "across c", "lowest_plasmon_eV": 9.05, "interband_onset_eV": null, "reflectance_percent": {"450 nm": 77, "550 nm": 81, "633 nm": 82, "650 nm": 82}, "permittivity_at_633_nm": {"ε1": -37, "ε2": 34}, "interband_ε2": {"0.5 eV": 158, "0.75 eV": 78, "1 eV": 59, "1.25 eV": 52, "1.5 eV": 47, "2 eV": 32, "3 eV": 16, "5 eV": 3.9}, "plasmonic_quality_−ε1/ε2_at_633_nm": 1.1, "colour_CIELAB": {"L*": 92, "a*": -1, "b*": 3, "C*": 3}, "sunlight_absorbed_by_an_opaque_piece_percent": 17, "daylight_through_a_10_nm_film_percent": 10, "width_of_hyperbolic_range_eV": 0.0, "absorption_of_a_small_sphere_in_water_um2_per_um3": {"400 to 700 nm": 6.5, "700 to 1350 nm": 1.5}, "mean_interband_ε2_from_800_to_2500_nm": 69}, "ground_state": {"method": "r²SCAN", "program": "dft", "energy_above_hull_meV_per_atom": 4, "magnetic_order": "none"}, "notes_on_the_results": {"notes": ["The free electrons' plasma energy is 7.89 eV (8.2 across c and 7.1 along c). The plasmon is given for light polarised across c, where the crystal conducts best. With the transitions between bands, the lowest plasmon lies at 9.05 eV, where that polarisation's ε₁ rises through zero and ε₂, with the free electrons' part, is 1.6.", "For light polarised across c, the ε₂ of the transitions between bands is already over 1 at 0.3 eV, the lowest energy that is looked at, so no onset is given. A clear window, in which it stays under 1 just above the plasmon, is looked for only where the plasmon lies under 5 eV.", "The absorption of a small sphere of it in water has no strong, clear peak between 0.5 and 5 eV, but rises to 84 μm² per μm³ by 5 eV. The sphere's plasmon needs ε₁ near −3.5 and a small ε₂."]}, "run_times": {"this_property": ["r²SCAN single point with independent-particle optics (12 atoms, 384 k-points, 192-point k-mesh for the optics, 220 bands, k·p interpolation between the k-points): 3.3 min on 4 vCPUs (AMD EPYC)."]}}